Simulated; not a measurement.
{"formula": "KLaSiS4", "space_group": "P2_1", "property": "Pockels effect", "method": {"name": "r²SCAN perturbation theory for χ⁽²⁾, the Raman tensors and the Born charges, and r²SCAN+rVV10 finite displacements for the vibrations at Γ, in a clamped cell at 0 K and at low optical frequency", "program": "The DFT code, with our own scripts for combining those by Veithen, Gonze and Ghosez's formula", "known_error": "In our tests on ten bulk crystals with gaps over 1.5 eV in r²SCAN, a main entry was typically 16% from the measured one and 0.6 to 1.3 times it, but three or four times off against films of AlN and GaN, and other entries were rougher."}, "notes": ["r is in Voigt's notation, with x along a, y along b and z normal to both. Symmetry gives the entries that aren't listed, and all change sign in the inverted crystal.", "Each largest value is over all polarisations of the light and directions of the field. The field's sense, which isn't given, is the one that makes r positive, and its parts' signs follow that.", "A field E changes the refractive index n by −n³rE/2.", "The electrons' and the ions' parts are given for the six largest entries only.", "The remaining notes are on the crystal's structure and ground state.", "The gap in r²SCAN+rVV10 is typically 20 to 30% too narrow, by our tests."], "values": {"largest_r_pm_per_V": 2.43, "largest_n3r_pm_per_V": 24.7, "largest_n3r_over_the_permittivity_along_the_field_pm_per_V": 1.51, "of_the_largest_r": {"light_polarised": "at θ = 66° from z and φ = 180° from x", "field": "along b", "electrons_part_pm_per_V": 0.27, "ions_part_pm_per_V": 2.16, "clamped_permittivity_along_the_field": 16.9, "vibrations_that_give_most": [{"frequency_cm-1": 58, "part_pm_per_V": 1.79, "kinetic_energy": "63% on S and 32% on La"}, {"frequency_cm-1": 159, "part_pm_per_V": 0.43, "kinetic_energy": "64% on S and 27% on La"}]}, "of_the_largest_n3r": {"light_polarised": "at θ = 76° from z and φ = 180° from x", "field": "along b", "refractive_index": 2.178, "r_pm_per_V": 2.39, "electrons_part_pm_per_V": 0.27, "ions_part_pm_per_V": 2.13, "vibrations_that_give_most": [{"frequency_cm-1": 58, "part_pm_per_V": 1.79, "kinetic_energy": "63% on S and 32% on La"}, {"frequency_cm-1": 159, "part_pm_per_V": 0.45, "kinetic_energy": "64% on S and 27% on La"}]}, "of_the_largest_n3r_over_the_permittivity": {"light_polarised": "at θ = 76° from z and φ = 178° from x", "field": "at θ = 52° from z and φ = 93° from x", "refractive_index": 2.177, "r_pm_per_V": 1.89, "electrons_part_pm_per_V": 0.21, "ions_part_pm_per_V": 1.68, "clamped_permittivity_along_the_field": 12.9, "vibrations_that_give_most": [{"frequency_cm-1": 58, "part_pm_per_V": 1.41, "kinetic_energy": "63% on S and 32% on La"}, {"frequency_cm-1": 159, "part_pm_per_V": 0.35, "kinetic_energy": "64% on S and 27% on La"}]}, "r_pm_per_V": {"r12": 2.24, "r32": 1.49, "r61": 0.46, "r52": -0.42, "r22": 0.3, "r43": 0.23, "r41": 0.11, "r63": -0.03}, "electrons_parts_pm_per_V": {"r12": 0.26, "r32": 0.23, "r61": 0.27, "r52": -0.01, "r22": -0.23, "r43": 0.19}, "ions_parts_pm_per_V": {"r12": 1.98, "r32": 1.26, "r61": 0.19, "r52": -0.41, "r22": 0.53, "r43": 0.04}, "refractive_indices_for_light_polarised": {"at θ = 3° from z and φ = 0° from x": 1.94, "along b": 2.148, "at θ = 87° from z and φ = 180° from x": 2.19}}, "structure": {"cell": {"a": 6.567, "b": 6.609, "c": 8.597, "beta": 107.56}, "sites": [["K", "2a", 0.2222, 0, 0.4324], ["La", "2a", 0.2679, 0.0113, 0.9477], ["Si", "2a", 0.2886, 0.4918, 0.1903], ["S", "2a", 0.0935, 0.4913, 0.3436], ["S", "2a", 0.108, 0.4686, 0.9383], ["S", "2a", 0.4869, 0.7519, 0.2264], ["S", "2a", 0.4892, 0.7495, 0.7643]], "relaxed_in": "r²SCAN+rVV10", "starting_structure": "a calculated one from the Materials Project"}, "ground_state": {"method": "r²SCAN+rVV10", "program": "dft", "energy_above_hull_meV_per_atom": 0, "magnetic_order": "none"}, "notes_on_the_results": {"notes": ["The electrons' response keeps r²SCAN's own gap, which is about 3.1 eV on its k-mesh, though a mesh can miss the band edges. The cell is clamped, as above its acoustic resonances, so the part that a piezoelectric strain adds is left out.", "An assumed error of 0.06 eV/Å² in the force constants could change the largest r by about 0.25 pm/V.", "An assumed error of 0.06 eV/Å² in the force constants could change the r in the largest n³r by about 0.24 pm/V.", "An assumed error of 0.06 eV/Å² in the force constants could change the r in the largest n³r over the permittivity by about 0.19 pm/V."]}, "run_times": {"this_property": ["r²SCAN DFPT Raman tensors and χ⁽²⁾ with their ground state (14 atoms, 18 k-points, 48-point k-mesh for the density and further k-points of its own for the field's response): 4.1 min on 16 vCPUs (Intel Xeon).", "r²SCAN+rVV10 finite-difference Γ-point phonons with their ground state (14 atoms, 24 k-points): 2.1 min on 16 vCPUs (Intel Xeon).", "r²SCAN DFPT permittivity and Born charges with their ground state (14 atoms, 24 k-points, further k-points of its own for the field's response): 30 s on 16 vCPUs (AMD EPYC).", "Together these used 1.8 vCPU-hours."]}}